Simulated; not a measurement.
{"formula": "Ba3Rh2Au2", "space_group": "C2/m", "property": "Mössbauer parameters", "of": {"nucleus": "197Au"}, "method": {"name": "r²SCAN", "program": "dft", "known_error": "Those of linear gold(I) were 11 to 38% too small, and those of square-planar gold(III) up to 1.9 mm/s off, most of all where the measured one is near zero. These runs use the DFT code's usual PAW data, as the ground state did."}, "notes": ["The hyperfine field rests on the calculated magnetic order, leaves out its orbital and dipolar parts, which can be as large, and isn't given as a value. It has hardly been tested at this nucleus, and may be several times off.", "Spin–orbit coupling is left out, which can move the gradients at and beside Au. In our tests it moved some heavy elements' by next to nothing, and Bi's in Bi₂Se₃ by over half.", "The gradients are those of the magnetic state, whose order, uneven filling of the orbitals or slight distortion can give a site a gradient or an asymmetry that the structure's symmetry forbids.", "The line was fitted to shifts from −1.47 to +2.45 mm/s, so one outside that range may be further off."], "caution": "The crystal's structure or ground state is in some doubt; see the notes after the results.", "values": {"sites": {"Au": {"isomer_shift_mm_per_s": null, "quadrupole_splitting_mm_per_s": -2.69, "Vzz_1e21_V_per_m2": -25.0, "asymmetry": 0.3, "Vzz_axis": "towards a neighbouring Rh", "contact_hyperfine_field_T": null}}}, "structure": {"cell": {"a": 11.98, "b": 4.454, "c": 8.702, "beta": 115.21}, "sites": [["Ba", "2a", 0, 0, 0], ["Ba", "4i", 0.1835, 0, 0.6525], ["Rh", "4i", 0.2913, 0, 0.0508], ["Au", "4i", 0.4766, 0, 0.6774]], "relaxed_in": "r²SCAN", "starting_structure": "a guess, made by putting other elements into another crystal's structure, and relaxing or resizing it with learned potentials"}, "ground_state": {"method": "r²SCAN", "program": "dft", "energy_above_hull_meV_per_atom": null, "magnetic_order": "antiferromagnetic", "kind_of_order_is_decided_in_this_method": false}, "notes_on_the_results": {"notes": ["The parameters are for atoms at rest. Velocities are for the γ ray of 77.3 keV. The splitting has the sign of eQVzz, for the ground level's tabulated quadrupole moment Q of +547 mb (Stone, IAEA, INDC(NDS)-0833, 2021).", "At Au the isomer shift comes out as +7.05 mm/s.", "At Au the calculation gives a contact hyperfine field of size 1.9 T.", "By Löwdin's projections in the DFT code, Au's d orbitals hold 9.72 electrons, and dxy + dx²−y² − (dxz + dyz)/2 − dz² is +0.02, with z along the axis of Vzz. These counts move charge from anions to cations, so they compare only between sites with like neighbours, and to about 0.03 electron. A positive imbalance makes Vzz more positive, but uneven p orbitals, which aren't counted, often outweigh it.", "The isomer shift is against a source in Pt, from the density at the nucleus by a straight line that is fitted to the measured shifts of 12 sites. It misses those by nearly a fifth of their range, so the shift isn't given as a value.", "The remaining notes are on the crystal's structure and ground state.", "The magnetic order is undecided, since the lowest states are too close to rank with confidence. DFT often gives a metal weak moments that the real one lacks, so this one's may not be real.", "We don't give the energy above the hull, which is in doubt."]}, "run_times": {"this_property": ["r²SCAN single point with electric field gradients (14 atoms, 480 k-points, spin-polarised): 1.9 min on 16 vCPUs (Intel Xeon).", "r²SCAN single point with electric field gradients on a coarser k-mesh as a check (14 atoms, 240 k-points, spin-polarised): 1.7 min on 16 vCPUs (Intel Xeon).", "r²SCAN single point (14 atoms, 240 k-points, spin-polarised): 60 s on 16 vCPUs (AMD EPYC).", "Together these used 73 vCPU-minutes."]}}